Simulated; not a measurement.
{"formula": "ZrTiN2", "space_group": "P4/mmm", "property": "pair of antisites", "of": {"defect": "Ti and Zr on each other's sites", "charge": 0}, "method": {"name": "r²SCAN supercell, relaxed in a fixed cell", "program": "dft", "known_error": "It wasn't checked against measurement; in seven tests a larger cell changed it by up to 0.34 eV, and may change it by more where the two atoms aren't neighbours or leave their sites."}, "notes": ["Two nearby atoms of unlike elements, from among Ti and Zr, were exchanged in a supercell of 68 atoms that repeats every 9.4 Å, and all atoms were relaxed in the fixed cell."], "caution": "The crystal's structure or ground state is in some doubt; see the notes after the results.", "structure": {"cell": {"a": 3.141, "c": 4.427}, "sites": [["Zr", "1a", 0, 0, 0], ["Ti", "1d", 0.5, 0.5, 0.5], ["N", "1b", 0, 0, 0.5], ["N", "1c", 0.5, 0.5, 0]], "relaxed_in": "r²SCAN", "starting_structure": "an ordered model of a disordered alloy, made by putting other elements into a structure from the Materials Project or the Crystallography Open Database and relaxing it with the learned potential PET-OMat"}, "values": {"energy_to_exchange_two_nearby_atoms_eV": -0.31}, "ground_state": {"method": "r²SCAN", "program": "dft", "energy_above_hull_meV_per_atom": 87, "magnetic_order": "none"}, "notes_on_the_results": {"notes": ["The pair is Ti–Zr (3.14 Å), whose exchange takes −0.31 eV. Since that is below zero, the crystal is lower with some atoms exchanged than in this order.", "The mean distance to the atoms that were nearest to each site goes from 2.22 to 2.27 Å with Zr on Ti's site (6 N) and from 2.22 to 2.16 Å with Ti on Zr's site (6 N).", "A learned potential (PET-OMat) gave DFT its first guess, and found no other low minimum by pushing the atoms around this pair, leaving aside any in which it goes back.", "The remaining notes are on the crystal's structure and ground state.", "Another structure of this formula, one from the Materials Project in space group R-3m, lies 27 meV per atom below the crystal."]}, "run_times": {"this_property": ["The learned potential PET-OMat, relaxations of a supercell with an antisite pair (68 atoms, 1 defect position): 28 s on 16 vCPUs (AMD EPYC).", "r²SCAN relaxation in a fixed cell, 2 runs (68 atoms, 3×3×3 k-mesh, 4 steps): 55 to 67 s each on 16 vCPUs (AMD EPYC).", "r²SCAN single point, 4 runs: from 19 s (4 atoms, 3,570 k-points) to 4.3 min (68 atoms, 210 k-points) on 16 vCPUs (AMD EPYC), summing to 8.3 min.", "r²SCAN single point (4 atoms, 459 k-points): 8 s on 4 vCPUs (AMD EPYC 9R45).", "Together these used 2.9 vCPU-hours.", "Its runs, timed or not, include those on the perfect crystal."]}}